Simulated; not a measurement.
{"formula": "ZnO", "space_group": "P6_3mc", "property": "the elastic constants, and the bulk, shear and Young's moduli", "method": {"name": "small strains, starting from the crystal as relaxed in rVV10", "program": "VASP 6.6.1", "run_in": "rVV10", "as_run": ["VASP strained the relaxed crystal, in rVV10."], "in_general": "The cell is strained slightly along each independent direction, its atoms are relaxed, and the elastic constants are read from the stresses, in the ground state's own method and magnetic order. The moduli are Hill's means for a dense polycrystal at 0 K. They say how a perfect crystal gives at first, and nothing of when it yields or breaks. Our DFT code, VASP or ABINIT gives the forces and stresses, and our own scripts fit the constants to them. Outside our DFT code they also relax the atoms, and they correct VASP's stress for its cutoff."}, "notes": ["VASP strained the relaxed crystal, in rVV10."], "values": {"bulk_modulus_in_GPa": 131, "shear_modulus_in_GPa": 40, "Young's_modulus_in_GPa": 110}, "structure": {"cell": {"a": 3.286, "c": 5.318}, "sites": [["Zn", "2b", "1/3", "2/3", 0], ["O", "2b", "1/3", "2/3", 0.3782]], "relaxed_in": "rVV10", "starting_structure": "a measured one from the Crystallography Open Database"}, "notes_on_the_results": {"notes": ["Elastic constants in GPa (atoms relaxed under strains of about 1%, x along a and y in the plane of a and b): C₁₁ = 188, C₁₂ = 110, C₁₃ = 94.7, C₃₃ = 205, C₄₄ = 35.4.", "A polycrystal, by Hill's mean: bulk modulus 131 GPa, shear modulus 40.3 GPa, Young's modulus 110 GPa, Poisson's ratio 0.36."]}, "run_times": {"this_calculation": ["The learned potential PET-OMat, finite-difference Hessian to precondition DFT's relaxation, 4 runs (4 atoms): 7 to 8 s each on 4 vCPUs (AMD EPYC), summing to 29 s.", "VASP, rVV10 relaxation in a fixed cell for the elastic constants, 4 runs (4 atoms, 1,352 k-points): from 51 s (2 steps) to 2.9 min (3 steps) on 16 vCPUs, summing to 7.4 min.", "Together these used 2.0 vCPU-hours."]}}